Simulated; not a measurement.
{"material": "amorphous Sn₆₁Ga₂₂Zn₁₇ oxide", "family": "amorphous oxide semiconductors", "design": {"base": "Sn", "second": "Ga", "second_percent": 22, "third": "Zn", "third_percent": 17, "fourth": null, "fourth_percent": 0}, "nominal_atomic_percent": {"Ga": 8.09, "O": 63.24, "Sn": 22.43, "Zn": 6.25}, "method": "One cell of this glass, which learned potentials quenched from the melt and DFT then relaxed. One cell's values scatter about the glass's. Springs kept the hot anions from pairing. So fast a quench leaves more disorder than a real glass has, and the composition may really crystallise or unmix. VASP then calculated the cells in r²SCAN+rVV10 at one k-point, without spin. A cell counts as relaxed if no force is over 0.15 eV/Å. A learned potential proposes how the ions follow a strain or a field, and directions in which it slides are pinned. That can leave one cell's modulus a fifth too high. The moduli are Voigt's averages, an upper bound. Neighbours are counted within 1.32 times the cation's usual distance to its three nearest anions, and their means are over the cations. The mean bond length averages each kind of bond's median. The formation energy is from the elements' crystals and molecules, whose runs had their own cutoff and k-meshes, with no correction. The electrons' responses are plain r²SCAN's. ε∞ is from our DFT code, by perturbation theory on a 3×3×3 mesh, with the cells as VASP had relaxed them. The ions' part of κ is VASP's, with Born charges from a finite field at one k-point. The spectrum is VASP's, of independent electrons on a 3×3×3 mesh, with the empty bands raised by HSE06's shift. Tauc's line is fitted where α is 30,000 to 200,000 per cm, and no gap is given where it ends well below the cells' lowest transitions. The index is at 633 nm, from our DFT code's ε∞, with that spectrum's dispersion.", "check_against_measurements": {"summary": "Against measurements on dense films and bulk glasses of oxides and oxynitrides, this method's mean error, and its root-mean-square error in a change, were: density 1% low and 5% (45 cases); Young's modulus 18% low and 21% (29 cases); index 1% high and 3% (34 cases); dielectric constant κ 3% low and 37% (76 cases); Tauc gap 13% low and 23% (31 cases, and 1 with no value). Over amorphous materials of all sorts, they were 1% high and 2% for 50 bond lengths, and 1% high and 13% for 53 coordination numbers. No formation energy or thermal conductivity was compared. Those cases had ε∞ from VASP's finite field at one k-point, so the index and κ with our DFT code's ε∞ haven't been compared with measurements.", "properties": {"density": {"bar": "met", "least_change_taken_as_resolved": "12%"}, "Young's modulus": {"bar": "missed, with an error in a change of 21% (23% among films), against a bar of 11% and 64% for predicting no change", "least_change_taken_as_resolved": "26%"}, "refractive index": {"bar": "missed, with an error in a change of 4.1% among films, against a bar of 3.5% and 19% for predicting no change", "least_change_taken_as_resolved": "7%"}, "dielectric constant κ": {"bar": "missed, with an error in a change of 37% (45% among films), against a bar of 15% and 90% for predicting no change", "least_change_taken_as_resolved": "57%"}, "mean bond length": {"bar": "missed, with an error in a change of 2.7% among films, against a bar of 2% and 22% for predicting no change", "least_change_taken_as_resolved": "4%"}, "mean coordination number": {"bar": "missed, with an error in a change of 13% (15% among films), against a bar of 10% and 69% for predicting no change", "least_change_taken_as_resolved": "17%"}}}, "atoms_in_the_cell": {"Ga": 8, "O": 62, "Sn": 22, "Zn": 6}, "density_g_per_cm3": 6.042, "youngs_modulus_gpa": 121.957, "mean_coordination": 5.361, "mean_bond_length_angstrom": 2.026, "formation_energy_ev_per_atom": -1.766, "static_dielectric_constant": 12.398, "refractive_index": 2.069, "bulk_modulus_gpa": 109.475, "shear_modulus_gpa": 46.395, "electronic_dielectric_constant": 4.083, "hse06_gap_between_levels_at_gamma_ev": 2.378, "failures": [], "structure_from_the_learned_potential": {"cubic_cell_side_angstrom": 10.792, "positions_angstrom": {"Ga": [[3.888, 9.749, 0.493], [2.476, 7.005, 9.63], [7.849, 6.28, 10.113], [6.256, 8.215, 0.512], [5.272, 3.875, 3.674], [5.641, 4.944, 1.153], [6.048, 10.206, 8.624], [2.741, 1.852, 5.009]], "O": [[1.964, 3.189, 1.88], [8.853, 6.229, 7.167], [4.669, 8.374, 1.414], [10.08, 7.826, 2.488], [3.733, 0.862, 0.623], [6.316, 6.809, 6.613], [2.768, 8.911, 10.026], [2.815, 8.216, 5.805], [1.742, 5.209, 9.04], [7.058, 4.895, 9.158], [4.248, 4.252, 0.017], [0.154, 8.876, 0.509], [5.683, 9.73, 10.373], [3.77, 5.73, 5.986], [7.27, 9.505, 5.384], [2.131, 6.302, 0.58], [6.272, 2.166, 10.461], [7.525, 9.177, 8.03], [8.622, 0.374, 0.537], [10.299, 5.018, 2.223], [1.501, 10.133, 7.733], [2.711, 2.071, 6.905], [4.013, 6.759, 8.609], [8.716, 2.857, 1.944], [5.014, 5.518, 2.793], [0.712, 2.054, 4.94], [5.973, 3.277, 2.072], [9.812, 10.229, 9.269], [9.636, 5.665, 9.911], [8.231, 3.385, 7.031], [9.197, 0.904, 5.636], [0.834, 7.623, 8.809], [4.732, 9.382, 7.498], [8.659, 2.805, 9.957], [1.012, 0.583, 10.636], [6.289, 4.168, 5.196], [1.598, 4.568, 4.303], [2.368, 7.46, 3.38], [4.567, 0.739, 8.729], [4.028, 3.116, 4.734], [8.152, 6.555, 4.572], [10.162, 1.501, 7.981], [2.478, 2.728, 9.689], [0.254, 4.088, 7.292], [5.936, 6.43, 10.778], [5.146, 3.418, 8.212], [7.25, 0.916, 8.124], [8.062, 8.071, 10.623], [2.388, 9.734, 1.922], [7.357, 8.218, 2.232], [9.702, 9.038, 6.549], [7.859, 5.445, 1.212], [3.559, 0.137, 5.467], [0.939, 9.754, 4.613], [9.5, 3.877, 4.76], [2.749, 0.93, 3.4], [0.096, 1.434, 2.537], [4.83, 8.826, 4.022], [0.21, 3.236, 10.721], [8.841, 10.224, 3.066], [0.619, 6.723, 6.294], [6.181, 0.409, 2.511]], "Sn": [[1.95, 1.067, 1.608], [10.06, 1.374, 10.062], [0.308, 3.47, 3.325], [0.887, 9.529, 9.58], [8.903, 10.653, 7.476], [7.951, 7.97, 6.443], [4.341, 2.244, 10.025], [7.22, 1.685, 1.434], [4.464, 7.521, 6.788], [7.127, 2.907, 8.652], [2.027, 4.301, 0.152], [10.337, 0.255, 4.107], [2.079, 6.293, 5.034], [7.987, 4.934, 5.768], [9.373, 4.152, 0.56], [3.286, 0.1, 7.39], [10.052, 2.664, 6.337], [10.73, 5.921, 8.095], [8.775, 6.441, 2.721], [9.132, 9.251, 1.221], [2.913, 9.648, 3.985], [6.678, 9.629, 3.564]], "Zn": [[4.288, 7.247, 2.876], [5.137, 5.317, 9.137], [1.921, 3.425, 7.98], [1.24, 7.772, 1.753], [4.618, 3.946, 6.391], [0.843, 8.718, 6.411]]}}, "structure_relaxed_by_dft": {"cubic_cell_side_angstrom": 10.776, "positions_angstrom": {"Ga": [[3.884, 9.742, 0.498], [2.482, 7.007, 9.61], [7.837, 6.293, 10.063], [6.252, 8.211, 0.525], [5.276, 3.873, 3.672], [5.668, 4.949, 1.144], [6.044, 10.186, 8.616], [2.723, 1.855, 4.998]], "O": [[1.941, 3.189, 1.881], [8.839, 6.227, 7.183], [4.655, 8.359, 1.425], [10.073, 7.82, 2.5], [3.727, 0.873, 0.626], [6.32, 6.788, 6.582], [2.769, 8.912, 9.999], [2.802, 8.193, 5.809], [1.752, 5.207, 9.028], [7.041, 4.885, 9.129], [4.251, 4.251, 0.026], [0.154, 8.859, 0.502], [5.684, 9.73, 10.373], [3.763, 5.705, 5.979], [7.238, 9.494, 5.386], [2.137, 6.307, 0.587], [6.272, 2.147, 10.444], [7.521, 9.14, 8.021], [8.622, 0.384, 0.542], [10.282, 5.026, 2.215], [1.496, 10.128, 7.718], [2.719, 2.069, 6.905], [4.019, 6.758, 8.583], [8.725, 2.859, 1.943], [5.054, 5.523, 2.795], [0.702, 2.045, 4.945], [5.982, 3.264, 2.066], [9.79, 10.213, 9.249], [9.628, 5.67, 9.887], [8.215, 3.381, 7.029], [9.162, 0.908, 5.624], [0.832, 7.623, 8.774], [4.731, 9.36, 7.477], [8.646, 2.813, 9.939], [1.005, 0.581, 10.621], [6.286, 4.151, 5.201], [1.573, 4.554, 4.297], [2.359, 7.435, 3.378], [4.558, 0.733, 8.72], [4.015, 3.113, 4.716], [8.163, 6.552, 4.58], [10.157, 1.499, 7.967], [2.469, 2.719, 9.698], [0.242, 4.076, 7.296], [5.931, 6.44, 10.737], [5.124, 3.396, 8.211], [7.244, 0.91, 8.109], [8.068, 8.078, 10.62], [2.374, 9.717, 1.916], [7.336, 8.184, 2.25], [9.693, 9.038, 6.507], [7.838, 5.442, 1.207], [3.542, 0.128, 5.453], [0.936, 9.727, 4.599], [9.468, 3.875, 4.752], [2.75, 0.928, 3.387], [0.089, 1.418, 2.537], [4.815, 8.808, 4.033], [0.212, 3.244, 10.699], [8.823, 10.204, 3.065], [0.591, 6.696, 6.265], [6.175, 0.403, 2.505]], "Sn": [[1.945, 1.072, 1.604], [10.046, 1.383, 10.037], [0.283, 3.459, 3.313], [0.882, 9.52, 9.561], [8.889, 10.633, 7.46], [7.953, 7.958, 6.42], [4.338, 2.245, 10.011], [7.22, 1.685, 1.436], [4.468, 7.501, 6.758], [7.111, 2.897, 8.639], [2.032, 4.304, 0.16], [10.317, 0.244, 4.112], [2.073, 6.27, 5.031], [7.964, 4.94, 5.785], [9.357, 4.163, 0.546], [3.287, 0.093, 7.375], [10.026, 2.662, 6.327], [10.722, 5.913, 8.081], [8.766, 6.436, 2.722], [9.127, 9.246, 1.222], [2.905, 9.628, 3.97], [6.655, 9.609, 3.563]], "Zn": [[4.269, 7.216, 2.871], [5.119, 5.308, 9.12], [1.906, 3.403, 7.984], [1.24, 7.761, 1.749], [4.6, 3.907, 6.389], [0.848, 8.697, 6.405]]}}, "run_times": ["r²SCAN response to a field in our DFT code, 4 runs (98 atoms): 26 to 28 s each on one H100."]}